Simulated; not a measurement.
{"series": "XPS lines: Interstitial O, in a stack of monoclinic HfO₂(010) between TiN(001) electrodes, by its depth", "what_changes": "its depth. The atom with the hole differs too, as each member says", "about": "These values are gathered from the members' own records, and the series may have further members that aren't given here. A pair of members is compared in the methods that have both. The methods disagree on it if two put it in opposite orders, each by more than any stated margin, and it's otherwise too close to tell if one is within that margin. Signs are counted likewise. A percentage is null where the mean size is within the margin. Agreement between methods doesn't show that they're right.", "quantities": [{"quantity": "the added atom's O 1s binding energy from the Fermi level, in eV", "methods_and_checks": ["XPS binding energies by ΔSCF in VASP 6.6.1, with plane waves to 420 eV and PAW potentials, in the meta-GGA r²SCAN, the meta-GGA LAK and the GGA PBEsol, each self-consistent. A binding energy is the total energy with one core electron taken from one atom, less the ground state's, with the atoms held. The valence electrons relax about the hole. The hole is spherical and has no spin, and the other core electrons are frozen, so there are no multiplets, spin–orbit splittings, satellites or widths. The structures were relaxed beforehand in our DFT code's r²SCAN. The runs have the one k-point (¼, ¼, 0), 0.2 eV of Gaussian smearing and no spin. The electron goes to the Fermi level, so the cell stays neutral. The hole's periodic images are removed by this study's own model of a Gaussian charge between grounded plates, with the oxide's calculated optical permittivity. The metal's electrons screen the hole, partly on its own atom, whose gain is counted in the bands within about 1 eV of the Fermi level. Holes are made only in the metal and within about 5.5 Å of it, since in so small a cell a further one and its images can pull the oxide's conduction band down to the Fermi level. The defect has the lowest form that a search found near its site, from starts that were built by rule or proposed by learned potentials. It's named as it was built, and its bonds show what it became. Only a few of the added and near atoms have a hole. Most near ones were picked for a bond to an added atom or for the largest change of their potential in our DFT code, so they aren't typical. The Fermi level sets its charge. Its own images are removed by that model too, with the static permittivity and a charge that is fitted to the far atoms' levels. Each binding energy is calculated as a difference from the same line in a gas, and put on an absolute scale by the measured O 1s at 539.9 eV in H₂O (as given in Huang, J. Chem. Theory Comput., 20, 7990, 2024). A shift uses no measured value. Against measurements, this study's HSE06 values (r²SCAN's at metals) were off on average by 0.32 eV (28.4%) in 55 shifts of atoms at interfaces or defects (with the right sign in 50 of the 51 of 0.3 eV or more), 0.33 eV (12.1%) in 16 shifts between layers (with the right sign in 16 of the 16 of 0.3 eV or more) and 0.42 eV (42% of a typical shift of 1 eV) in 38 lines counted from another element's or from a metal's Fermi level. Our marks are 25% with nine right signs in ten for each of the first two groups, and 0.5 eV for the third. By those, the first misses. Without GeO₂'s values, whose miss led us to change Ge's PAW file, the first group was 0.29 eV (26.6%) off, and the first misses. 49 more measured values have no calculated one. A measured peak's assignment to a bonding is itself often inferred, and some were measured on another shell, as Ga's and Ge's 3d. Of the shifts in the first two groups, O's 12 were 0.50 eV (32.1%) off. As a test of the frozen core, HSE06's shifts between gas molecules were set against all-electron ΔSCF in PySCF: O 1s was, on average over 15 shifts, 0.02 eV (1%) off. Each value is one atom's, in one small model, and atoms of one bonding differ by a few tenths of an eV in a glass. The core is frozen but for the hole."], "members": [{"member": "interstitial O, 2.3 Å into the electrode from the electrode's outer plane at interface 1: O289, added, with bonds to five Ti", "note": "With the defect, N81 lies 2.3 Å from its own site in the clean stack; the added O289 has taken the site of N81; 8 bonds beyond the defect's own atoms have formed or broken, so the changes include a rearrangement of the stack.", "r²SCAN": 530.97, "LAK": 530.97, "PBEsol": 531.05}, {"member": "interstitial O, 2.1 Å into the monoclinic HfO₂(010) from the electrode's outer plane at interface 1: O289, added, with bonds to two Hf and one Ti", "note": "With the defect, O139 lies 2.7 Å from its own site in the clean stack; the added O289 has taken the site of O139; 13 bonds beyond the defect's own atoms have formed or broken, so the changes include a rearrangement of the stack.", "r²SCAN": 530.57, "LAK": 530.61, "PBEsol": 530.59}, {"member": "interstitial O, 4.1 Å into the monoclinic HfO₂(010) from the electrode's outer plane at interface 1: O289, added, with bonds to two Hf", "note": "With the defect, Hf131 lies 2.7 Å from its own site in the clean stack; 9 bonds beyond the defect's own atoms have formed or broken, so the changes include a rearrangement of the stack.", "r²SCAN": 530.03, "LAK": 530.09, "PBEsol": 530.07}, {"member": "interstitial O, 2.1 Å into the monoclinic HfO₂(010) from the electrode's outer plane at interface 2: O289, added, with bonds to three Hf and one Ti", "note": "With the defect, Hf278 lies 2.4 Å from its own site in the clean stack; O281 lies 2.4 Å from its own site in the clean stack; the added O289 has taken the site of O281; 10 bonds beyond the defect's own atoms have formed or broken, so the changes include a rearrangement of the stack.", "r²SCAN": 531.54, "LAK": 531.57, "PBEsol": 531.53}], "agreement": {"margin": 0.1, "all methods": {"on_each_member's_sign": {"agree": 4, "disagree": 0}, "on_each_pair's_order": {"agree": 6, "disagree": 0}}, "LAK against r²SCAN": {"on_each_member's_sign": {"agree": 4, "disagree": 0}, "on_each_pair's_order": {"agree": 6, "disagree": 0}, "mean_difference": 0.0325, "mean_absolute_difference_as_percent_of_the_mean_size": 0.0, "mean_absolute_difference_in_changes_between_members_as_percent_of_their_mean_size": 3.9}, "PBEsol against r²SCAN": {"on_each_member's_sign": {"agree": 4, "disagree": 0}, "on_each_pair's_order": {"agree": 6, "disagree": 0}, "mean_difference": 0.0325, "mean_absolute_difference_as_percent_of_the_mean_size": 0.0, "mean_absolute_difference_in_changes_between_members_as_percent_of_their_mean_size": 5.9}}}, {"quantity": "the change that the defect makes in an atom's Ti 2p binding energy, in eV", "methods_and_checks": ["XPS binding energies by ΔSCF in VASP 6.6.1, with plane waves to 420 eV and PAW potentials, in the meta-GGA r²SCAN, the meta-GGA LAK and the GGA PBEsol, each self-consistent. A binding energy is the total energy with one core electron taken from one atom, less the ground state's, with the atoms held. The valence electrons relax about the hole. The hole is spherical and has no spin, and the other core electrons are frozen, so there are no multiplets, spin–orbit splittings, satellites or widths. The structures were relaxed beforehand in our DFT code's r²SCAN. The runs have the one k-point (¼, ¼, 0), 0.2 eV of Gaussian smearing and no spin. The electron goes to the Fermi level, so the cell stays neutral. The hole's periodic images are removed by this study's own model of a Gaussian charge between grounded plates, with the oxide's calculated optical permittivity. The metal's electrons screen the hole, partly on its own atom, whose gain is counted in the bands within about 1 eV of the Fermi level. Holes are made only in the metal and within about 5.5 Å of it, since in so small a cell a further one and its images can pull the oxide's conduction band down to the Fermi level. The defect has the lowest form that a search found near its site, from starts that were built by rule or proposed by learned potentials. It's named as it was built, and its bonds show what it became. Only a few of the added and near atoms have a hole. Most near ones were picked for a bond to an added atom or for the largest change of their potential in our DFT code, so they aren't typical. The Fermi level sets its charge. Its own images are removed by that model too, with the static permittivity and a charge that is fitted to the far atoms' levels. Each binding energy is calculated as a difference from the same line in a gas, and put on an absolute scale by the measured Ti 2p₃/₂ at 465.4 eV in TiCl₄ (as given in Kahk, Faraday Discuss., 236, 364, 2022). A shift uses no measured value. Against measurements, this study's HSE06 values (r²SCAN's at metals) were off on average by 0.32 eV (28.4%) in 55 shifts of atoms at interfaces or defects (with the right sign in 50 of the 51 of 0.3 eV or more), 0.33 eV (12.1%) in 16 shifts between layers (with the right sign in 16 of the 16 of 0.3 eV or more) and 0.42 eV (42% of a typical shift of 1 eV) in 38 lines counted from another element's or from a metal's Fermi level. Our marks are 25% with nine right signs in ten for each of the first two groups, and 0.5 eV for the third. By those, the first misses. Without GeO₂'s values, whose miss led us to change Ge's PAW file, the first group was 0.29 eV (26.6%) off, and the first misses. 49 more measured values have no calculated one. A measured peak's assignment to a bonding is itself often inferred, and some were measured on another shell, as Ga's and Ge's 3d. As a test of the frozen core, HSE06's shifts between gas molecules were set against all-electron ΔSCF in PySCF: Ti 2p was, in one shift, 0.29 eV (7%) too large. Each value is one atom's, in one small model, and atoms of one bonding differ by a few tenths of an eV in a glass. The core is frozen but for the hole."], "members": [{"member": "interstitial O, 2.3 Å into the electrode from the electrode's outer plane at interface 1: Ti93, bonded to the added O, with bonds to five N and one O", "note": "With the defect, N81 lies 2.3 Å from its own site in the clean stack; the added O289 has taken the site of N81; 8 bonds beyond the defect's own atoms have formed or broken, so the changes include a rearrangement of the stack.", "r²SCAN": 0.09, "LAK": 0.09, "PBEsol": 0.09}, {"member": "interstitial O, 2.1 Å into the monoclinic HfO₂(010) from the electrode's outer plane at interface 1: Ti120, bonded to the added O, with bonds to five N and one O", "note": "With the defect, O139 lies 2.7 Å from its own site in the clean stack; the added O289 has taken the site of O139; 13 bonds beyond the defect's own atoms have formed or broken, so the changes include a rearrangement of the stack.", "r²SCAN": 0.22, "LAK": 0.23, "PBEsol": 0.19}, {"member": "interstitial O, 2.1 Å into the monoclinic HfO₂(010) from the electrode's outer plane at interface 2: Ti8, bonded to the added O, with bonds to five N and one O", "note": "With the defect, Hf278 lies 2.4 Å from its own site in the clean stack; O281 lies 2.4 Å from its own site in the clean stack; the added O289 has taken the site of O281; 10 bonds beyond the defect's own atoms have formed or broken, so the changes include a rearrangement of the stack.", "r²SCAN": -0.02, "LAK": -0.03, "PBEsol": -0.02}], "agreement": {"margin": 0.1, "all methods": {"on_each_member's_sign": {"agree": 1, "disagree": 0, "too_close_to_tell": 2}, "on_each_pair's_order": {"agree": 2, "disagree": 0, "too_close_to_tell": 1}}, "LAK against r²SCAN": {"on_each_member's_sign": {"agree": 1, "disagree": 0, "too_close_to_tell": 2}, "on_each_pair's_order": {"agree": 3, "disagree": 0}, "mean_difference": 0.0, "mean_absolute_difference_as_percent_of_the_mean_size": 6.1, "mean_absolute_difference_in_changes_between_members_as_percent_of_their_mean_size": 8.3}, "PBEsol against r²SCAN": {"on_each_member's_sign": {"agree": 1, "disagree": 0, "too_close_to_tell": 2}, "on_each_pair's_order": {"agree": 2, "disagree": 0, "too_close_to_tell": 1}, "mean_difference": -0.01, "mean_absolute_difference_as_percent_of_the_mean_size": 9.1, "mean_absolute_difference_in_changes_between_members_as_percent_of_their_mean_size": 12.5}}}, {"quantity": "the change that the defect makes in an atom's Hf 4f binding energy, in eV", "methods_and_checks": ["XPS binding energies by ΔSCF in VASP 6.6.1, with plane waves to 420 eV and PAW potentials, in the meta-GGA r²SCAN, the meta-GGA LAK and the GGA PBEsol, each self-consistent. A binding energy is the total energy with one core electron taken from one atom, less the ground state's, with the atoms held. The valence electrons relax about the hole. The hole is spherical and has no spin, and the other core electrons are frozen, so there are no multiplets, spin–orbit splittings, satellites or widths. The structures were relaxed beforehand in our DFT code's r²SCAN. The runs have the one k-point (¼, ¼, 0), 0.2 eV of Gaussian smearing and no spin. The electron goes to the Fermi level, so the cell stays neutral. The hole's periodic images are removed by this study's own model of a Gaussian charge between grounded plates, with the oxide's calculated optical permittivity. The metal's electrons screen the hole, partly on its own atom, whose gain is counted in the bands within about 1 eV of the Fermi level. Holes are made only in the metal and within about 5.5 Å of it, since in so small a cell a further one and its images can pull the oxide's conduction band down to the Fermi level. The defect has the lowest form that a search found near its site, from starts that were built by rule or proposed by learned potentials. It's named as it was built, and its bonds show what it became. Only a few of the added and near atoms have a hole. Most near ones were picked for a bond to an added atom or for the largest change of their potential in our DFT code, so they aren't typical. The Fermi level sets its charge. Its own images are removed by that model too, with the static permittivity and a charge that is fitted to the far atoms' levels. Each binding energy is calculated as a difference from the same line in a gas. A shift uses no measured value. Against measurements, this study's HSE06 values (r²SCAN's at metals) were off on average by 0.32 eV (28.4%) in 55 shifts of atoms at interfaces or defects (with the right sign in 50 of the 51 of 0.3 eV or more), 0.33 eV (12.1%) in 16 shifts between layers (with the right sign in 16 of the 16 of 0.3 eV or more) and 0.42 eV (42% of a typical shift of 1 eV) in 38 lines counted from another element's or from a metal's Fermi level. Our marks are 25% with nine right signs in ten for each of the first two groups, and 0.5 eV for the third. By those, the first misses. Without GeO₂'s values, whose miss led us to change Ge's PAW file, the first group was 0.29 eV (26.6%) off, and the first misses. 49 more measured values have no calculated one. A measured peak's assignment to a bonding is itself often inferred, and some were measured on another shell, as Ga's and Ge's 3d. As a test of the frozen core, HSE06's shifts between gas molecules were set against all-electron ΔSCF in PySCF: Hf 4f was, on average over 3 shifts, 0.29 eV (21%) too large. Each value is one atom's, in one small model, and atoms of one bonding differ by a few tenths of an eV in a glass. The core is frozen but for the hole."], "members": [{"member": "interstitial O, 2.1 Å into the monoclinic HfO₂(010) from the electrode's outer plane at interface 1: Hf135, bonded to the added O, with bonds to six O and one N", "note": "With the defect, O139 lies 2.7 Å from its own site in the clean stack; the added O289 has taken the site of O139; 13 bonds beyond the defect's own atoms have formed or broken, so the changes include a rearrangement of the stack. In r²SCAN, LAK and PBEsol the hole on Hf135 with the defect takes much of an electron from the metal, so its line is a well-screened state's, up to about 1 eV under the poorly screened one. In r²SCAN, LAK and PBEsol the hole on Hf135 in the clean stack takes much of an electron from the metal, so its line is a well-screened state's, up to about 1 eV under the poorly screened one.", "r²SCAN": 0.14, "LAK": 0.12, "PBEsol": 0.12}, {"member": "interstitial O, 4.1 Å into the monoclinic HfO₂(010) from the electrode's outer plane at interface 1: Hf131, bonded to the added O, with bonds to six O and one N", "note": "With the defect, Hf131 lies 2.7 Å from its own site in the clean stack; 9 bonds beyond the defect's own atoms have formed or broken, so the changes include a rearrangement of the stack. In r²SCAN and LAK the hole on Hf131 with the defect takes much of an electron from the metal, so its line is a well-screened state's, up to about 1 eV under the poorly screened one. In r²SCAN, LAK and PBEsol the hole on Hf131 in the clean stack takes much of an electron from the metal, so its line is a well-screened state's, up to about 1 eV under the poorly screened one.", "r²SCAN": 0.6, "LAK": 0.6, "PBEsol": 0.55}, {"member": "interstitial O, 2.1 Å into the monoclinic HfO₂(010) from the electrode's outer plane at interface 2: Hf278, bonded to the added O, with bonds to five O and one N", "note": "With the defect, Hf278 lies 2.4 Å from its own site in the clean stack; O281 lies 2.4 Å from its own site in the clean stack; the added O289 has taken the site of O281; 10 bonds beyond the defect's own atoms have formed or broken, so the changes include a rearrangement of the stack. In r²SCAN, LAK and PBEsol the hole on Hf278 with the defect takes much of an electron from the metal, so its line is a well-screened state's, up to about 1 eV under the poorly screened one. In r²SCAN, LAK and PBEsol the hole on Hf278 in the clean stack takes much of an electron from the metal, so its line is a well-screened state's, up to about 1 eV under the poorly screened one.", "r²SCAN": -0.69, "LAK": -0.64, "PBEsol": -0.69}], "agreement": {"margin": 0.1, "all methods": {"on_each_member's_sign": {"agree": 3, "disagree": 0}, "on_each_pair's_order": {"agree": 3, "disagree": 0}}, "LAK against r²SCAN": {"on_each_member's_sign": {"agree": 3, "disagree": 0}, "on_each_pair's_order": {"agree": 3, "disagree": 0}, "mean_difference": 0.01, "mean_absolute_difference_as_percent_of_the_mean_size": 4.9, "mean_absolute_difference_in_changes_between_members_as_percent_of_their_mean_size": 5.4}, "PBEsol against r²SCAN": {"on_each_member's_sign": {"agree": 3, "disagree": 0}, "on_each_pair's_order": {"agree": 3, "disagree": 0}, "mean_difference": -0.0233, "mean_absolute_difference_as_percent_of_the_mean_size": 4.9, "mean_absolute_difference_in_changes_between_members_as_percent_of_their_mean_size": 3.9}}}, {"quantity": "the change that the defect makes in an atom's O 1s binding energy, in eV", "methods_and_checks": ["XPS binding energies by ΔSCF in VASP 6.6.1, with plane waves to 420 eV and PAW potentials, in the meta-GGA r²SCAN, the meta-GGA LAK and the GGA PBEsol, each self-consistent. A binding energy is the total energy with one core electron taken from one atom, less the ground state's, with the atoms held. The valence electrons relax about the hole. The hole is spherical and has no spin, and the other core electrons are frozen, so there are no multiplets, spin–orbit splittings, satellites or widths. The structures were relaxed beforehand in our DFT code's r²SCAN. The runs have the one k-point (¼, ¼, 0), 0.2 eV of Gaussian smearing and no spin. The electron goes to the Fermi level, so the cell stays neutral. The hole's periodic images are removed by this study's own model of a Gaussian charge between grounded plates, with the oxide's calculated optical permittivity. The metal's electrons screen the hole, partly on its own atom, whose gain is counted in the bands within about 1 eV of the Fermi level. Holes are made only in the metal and within about 5.5 Å of it, since in so small a cell a further one and its images can pull the oxide's conduction band down to the Fermi level. The defect has the lowest form that a search found near its site, from starts that were built by rule or proposed by learned potentials. It's named as it was built, and its bonds show what it became. Only a few of the added and near atoms have a hole. Most near ones were picked for a bond to an added atom or for the largest change of their potential in our DFT code, so they aren't typical. The Fermi level sets its charge. Its own images are removed by that model too, with the static permittivity and a charge that is fitted to the far atoms' levels. Each binding energy is calculated as a difference from the same line in a gas, and put on an absolute scale by the measured O 1s at 539.9 eV in H₂O (as given in Huang, J. Chem. Theory Comput., 20, 7990, 2024). A shift uses no measured value. Against measurements, this study's HSE06 values (r²SCAN's at metals) were off on average by 0.32 eV (28.4%) in 55 shifts of atoms at interfaces or defects (with the right sign in 50 of the 51 of 0.3 eV or more), 0.33 eV (12.1%) in 16 shifts between layers (with the right sign in 16 of the 16 of 0.3 eV or more) and 0.42 eV (42% of a typical shift of 1 eV) in 38 lines counted from another element's or from a metal's Fermi level. Our marks are 25% with nine right signs in ten for each of the first two groups, and 0.5 eV for the third. By those, the first misses. Without GeO₂'s values, whose miss led us to change Ge's PAW file, the first group was 0.29 eV (26.6%) off, and the first misses. 49 more measured values have no calculated one. A measured peak's assignment to a bonding is itself often inferred, and some were measured on another shell, as Ga's and Ge's 3d. Of the shifts in the first two groups, O's 12 were 0.50 eV (32.1%) off. As a test of the frozen core, HSE06's shifts between gas molecules were set against all-electron ΔSCF in PySCF: O 1s was, on average over 15 shifts, 0.02 eV (1%) off. Each value is one atom's, in one small model, and atoms of one bonding differ by a few tenths of an eV in a glass. The core is frozen but for the hole."], "members": [{"member": "interstitial O, 2.1 Å into the monoclinic HfO₂(010) from the electrode's outer plane at interface 1: O139, 2.7 Å from the defect's centre, with bonds to two Hf", "note": "With the defect, O139 lies 2.7 Å from its own site in the clean stack; the added O289 has taken the site of O139; 13 bonds beyond the defect's own atoms have formed or broken, so the changes include a rearrangement of the stack.", "r²SCAN": -0.7, "LAK": -0.7, "PBEsol": -0.7}, {"member": "interstitial O, 4.1 Å into the monoclinic HfO₂(010) from the electrode's outer plane at interface 1: O148, 3.0 Å from the defect's centre, with bonds to three Hf", "note": "With the defect, Hf131 lies 2.7 Å from its own site in the clean stack; 9 bonds beyond the defect's own atoms have formed or broken, so the changes include a rearrangement of the stack.", "r²SCAN": -0.79, "LAK": -0.78, "PBEsol": -0.73}, {"member": "interstitial O, 2.1 Å into the monoclinic HfO₂(010) from the electrode's outer plane at interface 2: O281, 2.5 Å from the defect's centre, with bonds to three Hf", "note": "With the defect, Hf278 lies 2.4 Å from its own site in the clean stack; O281 lies 2.4 Å from its own site in the clean stack; the added O289 has taken the site of O281; 10 bonds beyond the defect's own atoms have formed or broken, so the changes include a rearrangement of the stack.", "r²SCAN": -0.78, "LAK": -0.76, "PBEsol": -0.8}], "agreement": {"margin": 0.1, "all methods": {"on_each_member's_sign": {"agree": 3, "disagree": 0}, "on_each_pair's_order": {"agree": 0, "disagree": 0, "too_close_to_tell": 3}}, "LAK against r²SCAN": {"on_each_member's_sign": {"agree": 3, "disagree": 0}, "on_each_pair's_order": {"agree": 0, "disagree": 0, "too_close_to_tell": 3}, "mean_difference": 0.01, "mean_absolute_difference_as_percent_of_the_mean_size": 1.3, "mean_absolute_difference_in_changes_between_members_as_percent_of_their_mean_size": null}, "PBEsol against r²SCAN": {"on_each_member's_sign": {"agree": 3, "disagree": 0}, "on_each_pair's_order": {"agree": 0, "disagree": 0, "too_close_to_tell": 3}, "mean_difference": 0.0133, "mean_absolute_difference_as_percent_of_the_mean_size": 3.5, "mean_absolute_difference_in_changes_between_members_as_percent_of_their_mean_size": null}}}]}